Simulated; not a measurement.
{"formula": "Rb2CuCl2F4", "space_group": "I4/mmm", "property": "electric field gradients and quadrupole couplings", "method": {"name": "r²SCAN", "program": "dft", "known_error": "In our tests on 74 crystals, none a known magnet or with a U, 83 quadrupole couplings lay typically 10% from the measured ones, but small ones can be far off, and in four salts with nearly degenerate d orbitals Fe's Mössbauer splittings were mostly 1.6 to 3 times too large."}, "notes": ["The gradients are for atoms at rest. Vzz is the tensor's principal value of largest size. A coupling is the size of eQVzz/h, for the isotope's tabulated quadrupole moment Q (Stone, IAEA, INDC(NDS)-0833, 2021).", "The gradients are those of the magnetic state, whose order, uneven filling of the orbitals or slight distortion can give a site a gradient or an asymmetry that the structure's symmetry forbids. Where it makes a site's atoms differ, the largest is given. An NQR line leaves out the hyperfine field of that order, which would split it.", "The remaining notes are on the crystal's structure and ground state.", "r²SCAN can choose the wrong magnetic order, or give one to a crystal that really has none."], "caution": "The crystal's structure or ground state is in some doubt; see the notes after the results.", "values": {"sites": {"Rb": {"Vzz_1e21_V_per_m2": 3.02, "asymmetry": 0.0, "isotope": "87Rb", "quadrupole_coupling_size_MHz": 9.74, "highest_NQR_line_MHz": 4.87}, "Cu": {"Vzz_1e21_V_per_m2": 1.26, "asymmetry": 0.0, "Vzz_axis": "along c", "isotope": "63Cu", "quadrupole_coupling_size_MHz": 6.72, "highest_NQR_line_MHz": 3.36}, "Cl": {"Vzz_1e21_V_per_m2": 52.6, "asymmetry": 0.0, "isotope": "35Cl", "quadrupole_coupling_size_MHz": 104, "highest_NQR_line_MHz": 52.0}, "F": {"Vzz_1e21_V_per_m2": 10.2, "asymmetry": 0.19}}}, "structure": {"cell": {"a": 6.751, "c": 7.328}, "sites": [["Rb", "4d", 0, 0.5, 0.25], ["Cu", "2a", 0, 0, 0], ["Cl", "4e", 0, 0, 0.3578], ["F", "8h", 0.1947, 0.1947, 0]], "relaxed_in": "r²SCAN", "starting_structure": "a calculated one from the Alexandria database"}, "ground_state": {"method": "r²SCAN", "program": "dft", "energy_above_hull_meV_per_atom": 71, "magnetic_order": "antiferromagnetic"}, "notes_on_the_results": {"notes": ["By Löwdin's projections, Cu's d orbitals hold 9.12 electrons, and dxy + dx²−y² − (dxz + dyz)/2 − dz² is −0.44, with z along the axis of Vzz. These counts move charge from anions to cations, so they compare only between sites with like neighbours, and to about 0.03 electron. A positive imbalance makes Vzz more positive, but uneven p orbitals, which aren't counted, often outweigh it.", "The remaining notes are on the crystal's structure and ground state.", "Without a U, the gap in r²SCAN of a compound with moments on an open d shell can be several times too narrow."]}, "run_times": {"this_property": ["r²SCAN single point with electric field gradients (18 atoms, 108 k-points, spin-polarised): 33 s on 16 vCPUs (Intel Xeon).", "r²SCAN single point (18 atoms, 108 k-points, spin-polarised): 56 s on 16 vCPUs (Intel Xeon).", "Together these used 24 vCPU-minutes."]}}